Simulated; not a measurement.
{"formula": "MgO", "space_group": "P6_3/mmc", "property": "lattice thermal conductivity", "of": {"temperature_K": 300}, "method": {"name": "the phonons' Boltzmann equation with three-phonon, four-phonon and isotope scattering, and wave-like tunnelling between branches, on forces from r²SCAN", "program": "The DFT code, phono3py 4.13 and FourPhonon 1.3, with our own scripts for the force constants", "known_error": "In our test of r²SCAN near 300 K on 44 crystals that are bonded in three dimensions, it lay typically 13% above single crystals' measured values and 50% above polycrystals', and one in ten was off by a factor of 2."}, "notes": ["The conductivity is a mean over directions, for the perfect lattice as it is at 0 K, whether or not that survives to this temperature.", "The force constants were fitted to the forces in 46 randomly displaced supercells, with Born charges found by perturbation theory with r²SCAN.", "The strongest bonds set the cubic forces' share, which says little of a loosely held atom.", "The carriers' medians are weighted by the heat that each mode carries, and that of the free path needn't be the product of the other two. These medians follow whichever modes still carry the heat, so more scattering can raise them.", "Branches are counted from the lowest at each wavevector.", "The phonons' mesh has 243 wavevectors, and a listed mode's share of the heat is that of all its equivalent wavevectors together. The modes nearest Γ also stand for the longer waves that the mesh misses, so their shares, and those of the lowest frequencies, depend on the mesh.", "Tunnelling between branches is in the conductivity, and is left out of the shares of the heat and of the medians.", "An element's sites are numbered in the order in which the structure lists them.", "Wavevectors q are in the reciprocal axes of the conventional cell.", "The remaining notes are on the crystal's structure and ground state.", "The gap in r²SCAN is typically 20 to 30% too narrow, by our tests."], "structure": {"cell": {"a": 2.965, "c": 29.46}, "sites": [["Mg", "2a", 0, 0, 0], ["Mg", "2b", 0, 0, 0.25], ["Mg", "4f", "1/3", "2/3", 0.0825], ["Mg", "4f", "1/3", "2/3", 0.6649], ["O", "4e", 0, 0, 0.1237], ["O", "4f", "1/3", "2/3", 0.2061], ["O", "4f", "1/3", "2/3", 0.5412]], "relaxed_in": "r²SCAN", "starting_structure": "a calculated one from the Alexandria database"}, "values": {"conductivity_W_per_m_K": 22, "conductivity_by_axis_W_per_m_K": {"a": 24, "b": 24, "c": 17}, "isotopically_pure_conductivity_W_per_m_K": 24, "conductivity_in_100_nm_grains_W_per_m_K": 17, "conductivity_by_axis_within_one_100_nm_grain_W_per_m_K": {"a": 21, "b": 21, "c": 11}, "frequency_below_which_heat_is_carried_in_100_nm_grains_cm-1": {"50%": 255, "90%": 402}, "percent_of_heat_by_the_lowest_three_branches_in_100_nm_grains": 12, "lattice_thermal_diffusivity_mm2_per_s": 6.7, "isochoric_heat_capacity_MJ_per_m3_K": 3.28, "heat_carriers": {"median_free_path_nm": 14, "median_speed_km_per_s": 4.8, "median_lifetime_ps": 2.8, "percent_of_heat_capacity_that_carries_half_the_heat": 5.0}, "frequency_below_which_heat_is_carried_cm-1": {"50%": 236, "90%": 382}, "percent_of_heat_by_frequency_cm-1": {"0 to 50": 4, "50 to 100": 14, "100 to 150": 10, "150 to 200": 12, "200 to 250": 17, "250 to 300": 16, "300 to 350": 13, "350 to 400": 7, "400 to 450": 4, "over 450": 4}, "percent_of_heat_by_branch": {"1": 4, "2": 5, "3": 3, "4": 4, "5": 7, "6": 3, "7 to 72": 74}, "modes_that_carry_the_most_heat": [{"branch": 8, "at": "q = (0, 0, 1/3)", "equivalent_wavevectors": 2, "frequency_cm-1": 79, "speed_km_per_s": 10, "lifetime_ps": 54, "percent_of_heat": 4.7}, {"branch": 5, "at": "q = (0, 0, 1/3)", "equivalent_wavevectors": 2, "frequency_cm-1": 40, "speed_km_per_s": 10, "lifetime_ps": 170, "percent_of_heat": 3.9}, {"branch": 8, "at": "q = (1/9, 0, 1/3)", "equivalent_wavevectors": 12, "frequency_cm-1": 143, "speed_km_per_s": 9.1, "lifetime_ps": 3.6, "percent_of_heat": 3.1}, {"branch": 2, "at": "q = (1/9, 0, 1/3)", "equivalent_wavevectors": 12, "frequency_cm-1": 89, "speed_km_per_s": 5.8, "lifetime_ps": 6.8, "percent_of_heat": 2.4}, {"branch": 8, "at": "q = (1/9, 0, 0)", "equivalent_wavevectors": 6, "frequency_cm-1": 141, "speed_km_per_s": 9.4, "lifetime_ps": 3.7, "percent_of_heat": 1.9}, {"branch": 1, "at": "q = (1/9, 0, 1/3)", "equivalent_wavevectors": 12, "frequency_cm-1": 79, "speed_km_per_s": 6.1, "lifetime_ps": 4.6, "percent_of_heat": 1.8}, {"branch": 2, "at": "q = (1/9, 0, 0)", "equivalent_wavevectors": 6, "frequency_cm-1": 87, "speed_km_per_s": 5.8, "lifetime_ps": 8.5, "percent_of_heat": 1.7}, {"branch": 4, "at": "q = (1/9, 0, 1/3)", "equivalent_wavevectors": 12, "frequency_cm-1": 97, "speed_km_per_s": 6.6, "lifetime_ps": 6.1, "percent_of_heat": 1.3}], "heat_capacity_weighted_anharmonic_linewidth_percent_of_frequency": 0.97, "cubic_forces_at_classical_thermal_displacements_percent_of_harmonic": 12, "four_phonon_percent_of_heat_carrying_phonons_scattering": 11, "tunnelling_percent_of_conductivity": 5}, "measured": ["Measured on MgO (Fm-3m): thermal conductivity 34.3 W/(m K) (ceramic, 293 K, 3-7% porosity).", "Measured on MgO (Fm-3m): thermal conductivity 36 W/(m K) (approximate value).", "Measured on MgO (Fm-3m): thermal conductivity 37.7 W/(m K) (298 K).", "Measured on MgO (Fm-3m): thermal conductivity 42 W/(m K) (ceramic, 293 K, commercial material).", "Measured on MgO (Fm-3m): thermal conductivity 38 W/(m K) (ceramic, 298 K).", "Measured on MgO (Fm-3m): thermal conductivity 60 W/(m K) (295 K).", "Measured on MgO (cubic, Fm-3m): thermal conductivity 36 W/(m K)."], "ground_state": {"method": "r²SCAN", "program": "dft", "energy_above_hull_meV_per_atom": 44, "magnetic_order": "none"}, "notes_on_the_results": {"notes": ["The conductivity would be 15% higher without four-phonon scattering, and 5% lower in the relaxation-time approximation.", "Our own correction for the longest sound waves, which phono3py's mesh samples poorly, has taken 5% off the conductivity.", "The grains' walls are taken to scatter every phonon. The conductivity in grains includes 1.1 W/(m K) of tunnelling, which was calculated again with the walls' scattering added to the modes' widths. The values by axis within one grain include tunnelling.", "Tunnelling isn't calculated again for the mean values without four-phonon scattering and with one isotope of each element, but is held at 1.1 W/(m K).", "By the fitted force constants, the lowest optical mode at Γ is 38 cm⁻¹, moving the atoms mostly perpendicular to c, with 58% of its kinetic energy on Mg (25% on Mg3 and 18% on Mg4) and 42% on O (18% on O3 and 15% on O1); and the lowest mode of the waves that double the cell, at A, is 23 cm⁻¹, moving the atoms mostly perpendicular to c, with 60% of its kinetic energy on Mg (21% on Mg3 and 20% on Mg4) and 40% on O (14% on O3 and 14% on O1). Under 40 cm⁻¹ the fit can be off by tens of cm⁻¹, and can hide a weak instability. A mode can be low because its atoms are heavy, so these shares needn't show which atom is held most loosely.", "A separate calculation of its harmonic spectrum, by frozen waves, found no imaginary mode at its own wavevectors.", "The remaining notes are on the crystal's structure and ground state.", "The crystal lies 44 meV per atom above another structure of this formula, a measured one (COD 9006768) in space group Fm-3m."]}, "run_times": {"this_property": ["Drawing of randomly displaced supercells: 3 s on 4 vCPUs (AMD EPYC).", "r²SCAN single point, 50 runs: from 7 s (72 atoms, 9 k-points) to 34 s (120 atoms, 12 k-points) on 16 vCPUs (AMD EPYC), summing to 12 min.", "r²SCAN DFPT permittivity and Born charges with their ground state (24 atoms, 64 k-points, further k-points of its own for the field's response): 15 s on 16 vCPUs (AMD EPYC).", "phono3py and FourPhonon, phonon Boltzmann transport with three-phonon scattering and randomly sampled four-phonon processes, after a fit of force constants to given forces (24 atoms, 243 three-phonon q-points): 8.0 min on 16 vCPUs (AMD EPYC).", "Together these used 5.4 vCPU-hours."]}}